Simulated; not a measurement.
{"formula": "C18H10ClN3O3", "space_group": "P-1", "property": "Bader charges", "method": {"name": "r²SCAN+rVV10, with Bader's analysis of the density", "program": "our DFT code", "known_error": "In our tests on over 100 crystals, our DFT code's and VASP's mean charges of an element differed by 0.01 e in the median, and by about 0.3 e at most, in perchlorates, where our DFT code's match a calculation with all the electrons."}, "notes": ["Sites are numbered by element in the order of the structure's list, and are given only where an element's atoms differ by 0.05 e or more.", "A Bader charge is not an oxidation state: in a salt it's usually smaller, and in an alloy it also counts how the atoms share the space.", "Our own script averages the atoms' charges, and gives any maximum of the density on a bond between two like atoms of a non-metal or metalloid to those atoms.", "The remaining notes are on the crystal's structure and ground state.", "In a crystal of molecules, the gap in r²SCAN+rVV10 was typically 35 to 45% narrower than by G₀W₀ in our tests."], "structure": {"cell": {"a": 7.391, "b": 8.433, "c": 12.601, "alpha": 72.03, "beta": 87.98, "gamma": 82.68}, "sites": [["C", "2i", 0.0376, 0.0099, 0.3429], ["C", "2i", 0.1604, 0.98, 0.1263], ["C", "2i", 0.1906, 0.2556, 0.2715], ["C", "2i", 0.2077, 0.453, 0.5242], ["C", "2i", 0.2142, 0.072, 0.3031], ["C", "2i", 0.2146, 0.4492, 0.635], ["C", "2i", 0.2735, 0.5824, 0.4403], ["C", "2i", 0.2916, 0.5742, 0.6622], ["C", "2i", 0.3027, 0.0007, 0.2078], ["C", "2i", 0.335, 0.7235, 0.9432], ["C", "2i", 0.3497, 0.7069, 0.4679], ["C", "2i", 0.3511, 0.1594, 0.0229], ["C", "2i", 0.3606, 0.7019, 0.5791], ["C", "2i", 0.4086, 0.677, 0.0501], ["C", "2i", 0.4162, 0.8285, 0.851], ["C", "2i", 0.4273, 0.8465, 0.3808], ["C", "2i", 0.4239, 0.115, 0.1303], ["C", "2i", 0.4321, 0.2631, 0.9318], ["H", "2i", 0.1175, 0.0946, 0.9546], ["H", "2i", 0.148, 0.3559, 0.5027], ["H", "2i", 0.1573, 0.3503, 0.6992], ["H", "2i", 0.2649, 0.5862, 0.354], ["H", "2i", 0.2963, 0.5728, 0.7483], ["H", "2i", 0.3391, 0.5968, 0.1192], ["H", "2i", 0.3539, 0.8652, 0.769], ["H", "2i", 0.3769, 0.2943, 0.8485], ["H", "2i", 0.422, 0.7989, 0.5996], ["H", "2i", 0.4258, 0.1565, 0.6091], ["O", "2i", 0.0386, 0.8903, 0.1533], ["O", "2i", 0.3505, 0.0107, 0.3857], ["O", "2i", 0.3866, 0.8436, 0.2719], ["N", "2i", 0.1004, 0.0344, 0.6235], ["N", "2i", 0.1732, 0.4, 0.2465], ["N", "2i", 0.197, 0.0793, 0.0235], ["Cl", "2i", 0.134, 0.6485, 0.925]], "relaxed_in": "r²SCAN+rVV10", "starting_structure": "a measured one from the Crystallography Open Database"}, "values": {"mean_charges_e": {"C": 0.34, "H": 0.13, "O": -1.12, "N": -1.26, "Cl": -0.25}, "charges_of_unlike_sites_e": {"C1": 1.0, "C2": 1.57, "C3": 1.0, "C4": -0.03, "C5": 0.75, "C6": -0.04, "C7": -0.02, "C8": -0.04, "C9": 0.57, "C10": 0.05, "C11": -0.04, "C12": 0.37, "C13": -0.03, "C14": 0.01, "C15": 0.02, "C16": 0.92, "C17": -0.02, "C18": 0.02, "H1": 0.54, "H2": 0.06, "H3": 0.06, "H4": 0.09, "H5": 0.05, "H6": 0.13, "H7": 0.1, "H8": 0.1, "H9": 0.06, "H10": 0.11, "O1": -1.22, "O2": -1.03, "O3": -1.1, "N1": -1.21, "N2": -1.2, "N3": -1.36}, "mean_basin_volumes_Å3": {"C": 9.4, "H": 6.1, "O": 15.3, "N": 19.9, "Cl": 29.5}}, "ground_state": {"method": "r²SCAN+rVV10", "program": "our DFT code", "energy_above_hull_meV_per_atom": 366, "magnetic_order": "none"}, "run_times": {"this_property": ["Our DFT code, r²SCAN+rVV10 single point with Bader charges (70 atoms, 72 k-points): 96 s on 16 vCPUs (Intel Xeon)."]}}